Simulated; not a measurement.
{"formula": "Tl3YSn2Se6", "space_group": "C2/m", "property": "Bader charges", "method": {"name": "r²SCAN+rVV10, with Bader's analysis of the density", "program": "our DFT code", "known_error": "In our tests on over 100 crystals, our DFT code's and VASP's mean charges of an element differed by 0.01 e in the median, and by about 0.3 e at most, in perchlorates, where our DFT code's match a calculation with all the electrons."}, "notes": ["A Bader charge is not an oxidation state: in a salt it's usually smaller, and in an alloy it also counts how the atoms share the space.", "Our own script averages the atoms' charges, and gives any maximum of the density on a bond between two like atoms of a non-metal or metalloid to those atoms.", "Electrons between the atoms, as in an electride, count as an atom's unless the density has a maximum there.", "The values leave out spin–orbit coupling."], "values": {"mean_charges_e": {"Tl": 0.54, "Y": 1.93, "Sn": 1.13, "Se": -0.97}, "mean_basin_volumes_Å3": {"Tl": 30.1, "Y": 15.4, "Sn": 20.0, "Se": 31.5}}, "structure": {"cell": {"a": 7.084, "b": 12.354, "c": 8.016, "beta": 107.32}, "sites": [["Tl", "2a", 0, 0, 0], ["Tl", "4g", 0, 0.3345, 0], ["Y", "2d", 0, 0.5, 0.5], ["Sn", "4h", 0, 0.1671, 0.5], ["Se", "4i", 0.2319, 0, 0.7047], ["Se", "8j", 0.2385, 0.3329, 0.7094]], "relaxed_in": "r²SCAN+rVV10", "starting_structure": "a calculated one from the Alexandria database"}, "ground_state": {"method": "r²SCAN+rVV10", "program": "our DFT code", "energy_above_hull_meV_per_atom": 40, "magnetic_order": "none"}, "run_times": {"this_property": ["Our DFT code, r²SCAN+rVV10 single point with Bader charges (12 atoms, 294 k-points): 49 s on 16 vCPUs (Intel Xeon)."]}}